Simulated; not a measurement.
{"material": "YPd₃ on 3C-SiC(110)", "family": "contacts to silicon carbide", "design": {"semiconductor": "3C-SiC", "face": "(110)", "contact": "YPd3"}, "name": "YPd₃ on 3C-SiC(110)", "semiconductor": "3C-SiC", "semiconductor_face": "(110)", "contact": "YPd3", "contact_structure": "relaxed from COD 1522384", "contact_space_group": "Pm-3m", "spin": "none, so any magnetic order is left out", "terminating_element": null, "segregated_element": null, "method": "Periodic cells of alternating semiconductor and contact, each with two interfaces and its own orientation of the contact, which takes the strain. The learned potential PET-MAD chose each cell's endings and arrangement. Our DFT code then relaxed all but the semiconductor's middle in r²SCAN (PAW, 480 eV). A barrier joins r²SCAN's Fermi level to the bulk's HSE06 band edges through the electrostatic potential in that middle, with spin–orbit coupling in the valence edge. It and the interface energy are means of the cell's two interfaces. The interface energy is against the bulk semiconductor and the strained contact, whose strain energy is the learned potential's, at the chemical potentials given, which are in the middle of any range that is left free, and against the pure element for any added atoms. That with no reservoir has each cell at the potentials that favour it least, of those that the two crystals allow. A relaxation has settled once its forces are under 0.12 eV/Å and the next step promises under 0.03 eV, or once they are under 0.35 eV/Å and two steps have gained under 0.03 eV.", "check_against_measurements": {"summary": "This method failed its comparison with measurements on such contacts. Against 8 published barriers of cleanly laid or reacted contacts on bare 6H-SiC, it was 0.39 eV off (root mean square), and 0.18 eV too high on average. Seven more, on oxygen-covered 3C-SiC, were 0.71 eV too low. Over all 15, the difference between two contacts was 0.51 eV off, which is worse than the 0.41 eV of predicting none, and had the right sign in only 12 of 23 pairs that differ by 0.2 eV or more. Most compounds, and interface energies, are unchecked. The calculated gaps are 0.11 to 0.14 eV under the measured ones in Hara's thesis (Kyoto University). So these values are this method's, and aren't known to be a real contact's.", "properties": {}}, "notes": ["with one cell, the barrier is that of the arrangement found, and another search could give a different one", "every interface is clean and at 0 K; the search lets the outer 3 to 4 Å of each crystal mix, which for a reactive metal can take up most or all of the contact, as that may be only 11 Å thick", "the search is short and can miss the lowest arrangement, and the barriers have no image lowering or band bending", "the k-mesh is shifted to leave out the zone's centre, so states at a band's very edge aren't sampled; a negative barrier means that the Fermi level lies in the band, and its size is rough", "VASP supplied the band edges' small steps from the k-mesh to the true extrema, and the spin–orbit shift"], "electron_barrier_eV": 0.57, "hole_barrier_eV": 1.65, "hse06_band_gap_eV": 2.22, "interface_energy_J_per_m2": 1.66, "interface_energy_with_no_reservoir_J_per_m2": 1.87, "values_are": "means over the cells", "cells_without_a_result": 0, "barrier_standard_error_eV": 0.27, "barrier_standard_error_is": "from the 0.27 eV by which such a contact's cells usually scatter", "chemical_potentials_against_the_elements_eV": {"Si": -0.36, "C": -0.36, "Y": -1.81, "Pd": -0.6}, "cells": [{"contact_face": "(100)", "contact_strains_percent": [6.3, 0.2], "area_angstrom2": 53.6, "formula": "C52Pd36Si56Y12", "electron_barrier_eV": 0.57, "hole_barrier_eV": 1.65, "interface_energy_J_per_m2": 1.66, "rough_electron_barriers_at_the_semiconductors_upper_and_lower_faces_from_the_field_in_its_middle_eV": [0.7, 0.43], "k_mesh": [6, 4, 1], "largest_force_eV_per_angstrom": 0.024, "relaxation_settled": true, "thickest_mixed_layer_angstrom": 0.0, "contact_atoms": 48, "contact_atoms_over_3.6_angstrom_from_the_semiconductors": 32, "structure_from_the_learned_potential": {"lattice_angstrom": [[-6.157, 0.0, 0.0], [-3.079, -8.707, 0.0], [-0.011, -1.012, 37.281]], "species": ["Pd", "Y", "Y", "Pd", "Y", "Pd", "Pd", "Pd", "Pd", "Pd", "Pd", "Pd", "Si", "Si", "Si", "Si", "Si", "Si", "C", "C", "C", "Si", "Si", "C", "C", "C", "Si", "Si", "Si", "C", "C", "Si", "C", "C", "Si", "Si", "C", "C", "Si", "Si", "Si", "C", "Si", "C", "Si", "C", "Si", "C", "Si", "C", "Si", "C", "Si", "C", "Si", "C", "Si", "C", "Si", "C", "Si", "C", "Si", "C", "Si", "C", "Si", "C", "Si", "C", "Si", "C", "Si", "C", "Si", "C", "Si", "C", "Si", "C", "Si", "C", "Si", "C", "Si", "C", "Si", "C", "Si", "C", "Si", "C", "Si", "C", "Si", "C", "Si", "C", "Si", "C", "Si", "C", "Si", "C", "Si", "C", "C", "Si", "Si", "C", "C", "Si", "C", "Si", "Si", "Si", "Si", "C", "C", "C", "Pd", "Y", "Pd", "Y", "Pd", "Y", "Pd", "Pd", "Pd", "Pd", "Pd", "Pd", "Y", "Y", "Y", "Pd", "Pd", "Pd", "Pd", "Pd", "Pd", "Pd", "Pd", "Pd", "Y", "Y", "Y", "Pd", "Pd", "Pd", "Pd", "Pd", "Pd", "Pd", "Pd", "Pd"], "cartesian_positions_angstrom": [[-7.688, -5.951, -14.943], [-4.612, -0.396, -14.952], [-4.612, -5.92, -14.953], [-1.532, -0.303, -14.913], [-1.532, -3.12, -14.737], [-4.611, -3.151, -14.317], [-3.058, -7.437, -13.18], [-6.166, -7.441, -13.178], [-3.006, -1.227, -12.362], [-6.235, -1.219, -12.362], [-3.053, -4.79, -12.306], [-6.171, -4.794, -12.305], [-4.623, -2.762, -11.738], [-1.536, -2.875, -11.632], [-4.611, -6.58, -11.613], [-7.692, -6.555, -11.616], [-3.074, -0.016, -10.137], [-3.082, -8.723, -10.136], [-7.696, -7.602, -10.044], [-4.617, -7.602, -10.028], [-4.618, -3.296, -9.915], [-3.085, -4.348, -9.915], [-6.151, -4.348, -9.915], [-1.539, -3.317, -9.839], [-3.078, -1.06, -8.519], [-6.157, -1.06, -8.519], [-7.696, -6.562, -8.472], [-4.617, -2.139, -8.471], [-4.617, -6.566, -8.463], [-3.082, -5.492, -8.453], [-6.154, -5.492, -8.453], [-1.538, -2.138, -8.439], [-4.617, -3.254, -6.938], [-7.696, -7.626, -6.93], [-6.159, -8.706, -6.942], [-3.076, -8.707, -6.942], [-4.617, -7.632, -6.926], [-1.539, -3.256, -6.917], [-6.156, -4.351, -6.922], [-3.079, -4.351, -6.922], [-7.696, -6.532, -5.388], [-6.156, -1.088, -5.397], [-4.618, -6.534, -5.387], [-3.079, -1.088, -5.398], [-4.617, -2.176, -5.387], [-6.156, -5.443, -5.391], [-1.539, -2.174, -5.38], [-3.079, -5.444, -5.39], [-6.157, -4.354, -3.848], [-7.696, -7.619, -3.848], [-3.079, -4.354, -3.848], [-4.618, -7.619, -3.848], [-3.079, 0.0, -3.848], [-4.618, -3.265, -3.848], [0.0, 0.0, -3.848], [-1.539, -3.265, -3.848], [-4.618, -2.177, -2.309], [-6.157, -5.442, -2.309], [-1.539, -2.177, -2.309], [-3.079, -5.442, -2.309], [-4.618, -6.531, -2.309], [-3.079, -1.088, -2.309], [-7.696, -6.531, -2.309], [-6.157, -1.088, -2.309], [-3.079, 0.0, -0.77], [-4.618, -3.265, -0.77], [0.0, 0.0, -0.77], [-1.539, -3.265, -0.77], [-3.079, -4.354, -0.77], [-4.618, -7.619, -0.77], [-6.157, -4.354, -0.77], [-7.696, -7.619, -0.77], [-4.618, -6.531, 0.77], [-3.079, -1.088, 0.77], [-7.696, -6.531, 0.77], [-6.157, -1.088, 0.77], [-1.539, -2.177, 0.77], [-3.079, -5.442, 0.77], [-4.618, -2.177, 0.77], [-6.157, -5.442, 0.77], [-3.079, -4.354, 2.309], [-4.618, -7.619, 2.309], [-6.157, -4.354, 2.309], [-7.696, -7.619, 2.309], [0.0, 0.0, 2.309], [-1.539, -3.265, 2.309], [-3.079, 0.0, 2.309], [-4.618, -3.265, 2.309], [-1.539, -2.177, 3.848], [-3.079, -5.442, 3.848], [-4.618, -2.177, 3.848], [-6.157, -5.442, 3.848], [-7.696, -6.531, 3.848], [-6.157, -1.088, 3.848], [-4.618, -6.531, 3.848], [-3.079, -1.088, 3.848], [-0.006, 0.009, 5.376], [-1.539, -3.275, 5.389], [-3.072, 0.009, 5.375], [-4.618, -3.275, 5.404], [-6.165, -4.359, 5.39], [-7.696, -7.612, 5.424], [-3.07, -4.359, 5.39], [-4.618, -7.603, 5.367], [-4.618, -6.504, 6.901], [-3.06, -1.113, 6.887], [-6.176, -1.114, 6.888], [-4.618, -2.143, 6.928], [-1.539, -2.209, 6.946], [-3.067, -5.448, 6.962], [-6.169, -5.448, 6.962], [-7.696, -6.572, 7.037], [-4.617, -7.585, 8.336], [-6.052, -8.696, 8.373], [-3.183, -8.698, 8.376], [-6.099, -4.24, 8.399], [-3.135, -4.24, 8.4], [-4.617, -3.158, 8.469], [-1.539, -3.264, 8.527], [-7.696, -7.792, 8.578], [-1.539, -1.229, 10.223], [-4.616, -1.309, 10.464], [-4.618, -4.216, 10.514], [-4.619, -6.988, 10.592], [-7.699, -6.926, 10.605], [-1.539, -4.118, 10.826], [-3.078, -8.529, 12.458], [-6.16, -8.53, 12.457], [-6.103, -2.651, 12.525], [-3.136, -2.651, 12.525], [-3.121, -5.593, 12.612], [-6.115, -5.591, 12.613], [-1.54, -4.129, 14.564], [-4.619, -1.203, 14.539], [-4.618, -7.1, 14.539], [-4.619, -4.121, 14.552], [-1.542, -1.248, 14.496], [-7.697, -7.057, 14.496], [-3.082, -5.61, 16.491], [-6.163, -2.675, 16.505], [-6.159, -8.499, 16.526], [-3.078, -2.675, 16.505], [-3.082, -8.499, 16.526], [-6.159, -5.609, 16.491], [-1.543, -4.152, 18.445], [-4.621, -1.247, 18.485], [-4.62, -7.043, 18.489], [-4.621, -4.147, 18.461], [-1.543, -1.25, 18.526], [-7.7, -7.036, 18.514], [-3.084, -5.536, 20.482], [-6.161, -2.752, 20.477], [-6.173, -8.506, 20.485], [-3.084, -2.751, 20.478], [-3.071, -8.504, 20.486], [-6.159, -5.534, 20.481]]}, "structure_relaxed_in_r2scan": {"lattice_angstrom": [[-6.157, 0.0, 0.0], [-3.079, -8.707, 0.0], [-0.002, -1.037, 37.207]], "species": ["Pd", "Y", "Y", "Pd", "Y", "Pd", "Pd", "Pd", "Pd", "Pd", "Pd", "Pd", "Si", "Si", "Si", "Si", "Si", "Si", "C", "C", "C", "Si", "Si", "C", "C", "C", "Si", "Si", "Si", "C", "C", "Si", "C", "C", "Si", "Si", "C", "C", "Si", "Si", "Si", "C", "Si", "C", "Si", "C", "Si", "C", "Si", "C", "Si", "C", "Si", "C", "Si", "C", "Si", "C", "Si", "C", "Si", "C", "Si", "C", "Si", "C", "Si", "C", "Si", "C", "Si", "C", "Si", "C", "Si", "C", "Si", "C", "Si", "C", "Si", "C", "Si", "C", "Si", "C", "Si", "C", "Si", "C", "Si", "C", "Si", "C", "Si", "C", "Si", "C", "Si", "C", "Si", "C", "Si", "C", "Si", "C", "C", "Si", "Si", "C", "C", "Si", "C", "Si", "Si", "Si", "Si", "C", "C", "C", "Pd", "Y", "Pd", "Y", "Pd", "Y", "Pd", "Pd", "Pd", "Pd", "Pd", "Pd", "Y", "Y", "Y", "Pd", "Pd", "Pd", "Pd", "Pd", "Pd", "Pd", "Pd", "Pd", "Y", "Y", "Y", "Pd", "Pd", "Pd", "Pd", "Pd", "Pd", "Pd", "Pd", "Pd"], "cartesian_positions_angstrom": [[-7.686, -5.942, -14.953], [-4.61, -0.376, -14.969], [-4.646, -5.895, -14.971], [-1.545, -0.28, -14.866], [-1.536, -3.105, -14.728], [-4.605, -3.141, -14.289], [-3.055, -7.404, -13.218], [-6.185, -7.434, -13.178], [-3.028, -1.234, -12.343], [-6.246, -1.157, -12.313], [-3.047, -4.767, -12.304], [-6.201, -4.801, -12.304], [-4.668, -2.762, -11.734], [-1.519, -2.863, -11.61], [-4.607, -6.584, -11.622], [-7.712, -6.554, -11.623], [-3.068, -0.018, -10.141], [-3.082, -8.716, -10.118], [-7.698, -7.599, -10.05], [-4.618, -7.597, -10.033], [-4.624, -3.297, -9.916], [-3.086, -4.342, -9.917], [-6.153, -4.35, -9.917], [-1.54, -3.318, -9.83], [-3.078, -1.056, -8.514], [-6.155, -1.058, -8.511], [-7.695, -6.563, -8.466], [-4.615, -2.141, -8.47], [-4.617, -6.567, -8.46], [-3.081, -5.491, -8.452], [-6.154, -5.494, -8.449], [-1.539, -2.136, -8.435], [-4.616, -3.257, -6.937], [-7.696, -7.628, -6.925], [-6.157, -8.706, -6.944], [-3.076, -8.706, -6.941], [-4.616, -7.632, -6.922], [-1.538, -3.256, -6.916], [-6.156, -4.352, -6.928], [-3.077, -4.352, -6.928], [-7.696, -6.532, -5.389], [-6.156, -1.089, -5.396], [-4.617, -6.534, -5.388], [-3.078, -1.089, -5.397], [-4.617, -2.178, -5.388], [-6.156, -5.442, -5.391], [-1.539, -2.177, -5.38], [-3.078, -5.442, -5.391], [-6.157, -4.354, -3.848], [-7.696, -7.619, -3.848], [-3.079, -4.354, -3.848], [-4.618, -7.619, -3.848], [-3.079, 0.0, -3.848], [-4.618, -3.265, -3.848], [0.0, 0.0, -3.848], [-1.539, -3.265, -3.848], [-4.618, -2.177, -2.309], [-6.157, -5.442, -2.309], [-1.539, -2.177, -2.309], [-3.079, -5.442, -2.309], [-4.618, -6.531, -2.309], [-3.079, -1.088, -2.309], [-7.696, -6.531, -2.309], [-6.157, -1.088, -2.309], [-3.079, 0.0, -0.77], [-4.618, -3.265, -0.77], [0.0, 0.0, -0.77], [-1.539, -3.265, -0.77], [-3.079, -4.354, -0.77], [-4.618, -7.619, -0.77], [-6.157, -4.354, -0.77], [-7.696, -7.619, -0.77], [-4.618, -6.531, 0.77], [-3.079, -1.088, 0.77], [-7.696, -6.531, 0.77], [-6.157, -1.088, 0.77], [-1.539, -2.177, 0.77], [-3.079, -5.442, 0.77], [-4.618, -2.177, 0.77], [-6.157, -5.442, 0.77], [-3.079, -4.354, 2.309], [-4.618, -7.619, 2.309], [-6.157, -4.354, 2.309], [-7.696, -7.619, 2.309], [0.0, 0.0, 2.309], [-1.539, -3.265, 2.309], [-3.079, 0.0, 2.309], [-4.618, -3.265, 2.309], [-1.539, -2.177, 3.848], [-3.079, -5.442, 3.848], [-4.618, -2.177, 3.848], [-6.157, -5.442, 3.848], [-7.696, -6.531, 3.848], [-6.157, -1.088, 3.848], [-4.618, -6.531, 3.848], [-3.079, -1.088, 3.848], [-0.006, 0.009, 5.383], [-1.539, -3.268, 5.387], [-3.073, 0.009, 5.384], [-4.618, -3.27, 5.407], [-6.167, -4.355, 5.391], [-7.697, -7.614, 5.416], [-3.069, -4.354, 5.391], [-4.618, -7.602, 5.367], [-4.618, -6.5, 6.904], [-3.064, -1.105, 6.903], [-6.174, -1.104, 6.903], [-4.619, -2.139, 6.939], [-1.54, -2.193, 6.944], [-3.064, -5.445, 6.95], [-6.172, -5.446, 6.947], [-7.697, -6.569, 7.021], [-4.618, -7.564, 8.346], [-6.054, -8.677, 8.405], [-3.182, -8.675, 8.401], [-6.115, -4.256, 8.394], [-3.125, -4.248, 8.392], [-4.622, -3.191, 8.474], [-1.54, -3.24, 8.519], [-7.696, -7.77, 8.542], [-1.538, -1.304, 10.182], [-4.617, -1.33, 10.459], [-4.62, -4.206, 10.491], [-4.614, -7.018, 10.592], [-7.688, -6.97, 10.56], [-1.54, -4.123, 10.805], [-3.09, -8.559, 12.436], [-6.14, -8.559, 12.429], [-6.104, -2.662, 12.498], [-3.139, -2.666, 12.505], [-3.12, -5.603, 12.56], [-6.104, -5.598, 12.566], [-1.54, -4.144, 14.536], [-4.615, -1.215, 14.524], [-4.618, -7.103, 14.521], [-4.615, -4.138, 14.514], [-1.538, -1.258, 14.466], [-7.694, -7.067, 14.406], [-3.076, -5.617, 16.454], [-6.155, -2.689, 16.466], [-6.162, -8.507, 16.487], [-3.08, -2.686, 16.466], [-3.071, -8.504, 16.483], [-6.164, -5.623, 16.451], [-1.54, -4.153, 18.394], [-4.624, -1.252, 18.436], [-4.613, -7.053, 18.429], [-4.62, -4.148, 18.437], [-1.537, -1.256, 18.472], [-7.698, -7.047, 18.483], [-3.086, -5.538, 20.439], [-6.175, -2.751, 20.439], [-6.155, -8.517, 20.426], [-3.065, -2.76, 20.43], [-3.083, -8.511, 20.441], [-6.154, -5.528, 20.422]]}}], "notes_on_the_results": {"notes": ["the search could add or remove atoms at the chemical potentials given, as if from a reservoir, and the interface energy includes what that gained; had the two crystals been their only source, with pure elements left over, the same cells would give 1.87 J/m², or less if those elements reacted in turn"]}, "run_times": ["structure search with the learned potential PET-MAD, 2 runs (136 to 156 atoms): 866 to 943 s each on 16 vCPUs (AMD EPYC).", "r²SCAN relaxation in our DFT code (156 atoms): 123 s on 16 vCPUs (AMD EPYC).", "r²SCAN single point in our DFT code (156 atoms): 824 s on 16 vCPUs (Intel Xeon)."]}